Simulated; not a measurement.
{"formula": "SrBiO2(NO3)", "space_group": "Cm", "property": "electric field gradients and quadrupole couplings", "method": {"name": "r²SCAN", "program": "dft", "known_error": "In our tests on 74 crystals, 83 quadrupole couplings of various elements lay typically 10% from the measured ones, and within 25% four times in five, though small ones can be far off."}, "notes": ["The gradients are for atoms at rest. Vzz is the tensor's principal value of largest size. A coupling is the size of eQVzz/h, for the isotope's tabulated quadrupole moment Q (Stone, IAEA, INDC(NDS)-0833, 2021, and for Bi arXiv:2503.19488). A site's number counts its element's sites in the structure's order. The gradients are calculated with harder PAW data than usual, which can change the gradients at elements other than Bi by about a tenth.", "Spin–orbit coupling is left out, which can move the gradients at and beside Bi. In our tests it moved some heavy elements' by next to nothing, and Bi's in Bi₂Se₃ by over half."], "caution": "Some of these results are doubtful; see the notes after them.", "structure": {"cell": {"a": 5.688, "b": 14.469, "c": 5.83, "beta": 89.49}, "sites": [["Sr", "4b", 0, 0.1569, 0], ["Bi", "4b", -0.0013, 0.3187, 0.5029], ["N", "2a", 0.4791, 0, 0.9708], ["N", "2a", 0.9818, 0, 0.4744], ["O", "2a", 0.2828, 0, 0.8747], ["O", "2a", 1.0501, 0, 0.2674], ["O", "4b", 0.075, 0.4246, 1.0183], ["O", "4b", 0.2474, 0.2484, 0.2722], ["O", "4b", 0.2476, 0.2493, 0.7328], ["O", "4b", 0.4477, 0.4249, 0.5736]], "relaxed_in": "r²SCAN", "starting_structure": "a calculated one from the Materials Project"}, "values": {"sites": {"Sr": {"Vzz_1e21_V_per_m2": -2.75, "asymmetry": 0.92, "isotope": "87Sr", "quadrupole_coupling_size_MHz": 20.3, "highest_NQR_line_MHz": 3.14}, "Bi": {"Vzz_1e21_V_per_m2": -40.9, "asymmetry": 0.36, "Vzz_axis": "along b", "isotope": "209Bi", "quadrupole_coupling_size_MHz": 417, "highest_NQR_line_MHz": 68.8}, "N1": {"Vzz_1e21_V_per_m2": -0.3, "asymmetry": 0.4, "isotope": "14N", "quadrupole_coupling_size_MHz": 0.147, "highest_NQR_line_MHz": 0.125}, "N2": {"Vzz_1e21_V_per_m2": -0.37, "asymmetry": 0.57, "isotope": "14N", "quadrupole_coupling_size_MHz": 0.182, "highest_NQR_line_MHz": 0.163}, "O1": {"Vzz_1e21_V_per_m2": 21.2, "asymmetry": 0.82, "isotope": "17O", "quadrupole_coupling_size_MHz": 13.1, "highest_NQR_line_MHz": 3.57}, "O2": {"Vzz_1e21_V_per_m2": 21.6, "asymmetry": 0.73, "isotope": "17O", "quadrupole_coupling_size_MHz": 13.4, "highest_NQR_line_MHz": 3.7}, "O3": {"Vzz_1e21_V_per_m2": 21.2, "asymmetry": 0.88, "isotope": "17O", "quadrupole_coupling_size_MHz": 13.1, "highest_NQR_line_MHz": 3.54}, "O4": {"Vzz_1e21_V_per_m2": 5.83, "asymmetry": 0.81, "isotope": "17O", "quadrupole_coupling_size_MHz": 3.61, "highest_NQR_line_MHz": 0.986}, "O5": {"Vzz_1e21_V_per_m2": 6.1, "asymmetry": 0.87, "isotope": "17O", "quadrupole_coupling_size_MHz": 3.78, "highest_NQR_line_MHz": 1.02}, "O6": {"Vzz_1e21_V_per_m2": 20.9, "asymmetry": 0.91, "isotope": "17O", "quadrupole_coupling_size_MHz": 13.0, "highest_NQR_line_MHz": 3.47}}}, "ground_state": {"method": "r²SCAN", "program": "dft", "energy_above_hull_meV_per_atom": 0, "magnetic_order": "none"}, "notes_on_the_results": {"notes": ["By Löwdin's projections, Bi's p orbital along the axis of Vzz holds 0.76 electrons, and the two across it 0.52 each on average. These counts move charge from anions to cations, so they compare only between sites with like neighbours, and to about 0.03 electron. In our tests such counts followed large changes of a gradient, but not always those of about 10%.", "Where the asymmetry is near 1, Vzz's sign and axis say little.", "The remaining notes are on the crystal's structure and ground state.", "The crystal's relaxation moved far from the starting structure.", "Learned potentials relaxed some other structures of this formula and put them higher, and DFT didn't calculate them, so one may still be lower.", "Without spin–orbit coupling, a wide gap in r²SCAN of an oxide of Bi is typically within about 10% of the measured edge of absorption."]}, "run_times": {"this_property": ["r²SCAN single point with electric field gradients (16 atoms, 160 k-points, 800 eV cutoff): 26 s on 16 vCPUs (AMD EPYC).", "r²SCAN single point (16 atoms, 160 k-points): 15 s on 16 vCPUs (AMD EPYC).", "Together these used 11 vCPU-minutes."]}}